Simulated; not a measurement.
{"formula": "CaMg2Au8", "space_group": "C2/m", "property": "optical response and colour of a metal", "method": {"name": "r²SCAN", "program": "dft", "known_error": "In our tests on 21 metals, its reflectance near 633 nm missed the measured one by 4 percentage points in the median, but by 19 to 28 in copper, TiN and AuAl₂, and in an earlier test by 38 in VN."}, "notes": ["The spectrum is that of independent particles, without local fields or spin–orbit coupling. The free electrons' damping isn't calculated, but taken as 0.1 eV. The transitions between bands are smeared by 0.1 eV, and their lifetimes, which would smooth peaks and dips, are left out.", "A reflectance is a flat surface's at normal incidence, and the colour is that of its mirror reflection in daylight. They and ε are means over polarisations. The film is free-standing and has that mean ε, and the sunlight is AM1.5G. The sphere is far smaller than the wavelength, and a value for a range is a mean over photon energy.", "r²SCAN puts the filled d bands of Au too high, so any transitions from them begin too low, in a true metal by some tenths of an eV.", "The lowest plasmon is taken as the first energy at which ε₁ rises through zero with an ε₂ under 2, or under 5 if that zero is sharp."], "values": {"unscreened_plasma_energy_of_free_electrons_eV": 5.37, "least_unscreened_plasma_energy_over_polarisations_eV": 4.67, "polarisation_of_plasmon_and_onset": "in the direction in which the crystal conducts best", "lowest_plasmon_eV": null, "interband_onset_eV": null, "reflectance_percent": {"450 nm": 64, "550 nm": 71, "633 nm": 74, "650 nm": 75}, "permittivity_at_633_nm": {"ε1": -17, "ε2": 15}, "interband_ε2": {"0.5 eV": 102, "0.75 eV": 55, "1 eV": 42, "1.25 eV": 41, "1.5 eV": 29, "2 eV": 14, "3 eV": 6.3, "5 eV": 4.8}, "plasmonic_quality_−ε1/ε2_at_633_nm": 1.1, "colour_CIELAB": {"L*": 88, "a*": 0, "b*": 6, "C*": 6}, "sunlight_absorbed_by_an_opaque_piece_percent": 27, "daylight_through_a_10_nm_film_percent": 30, "width_of_hyperbolic_range_eV": 0.0, "absorption_of_a_small_sphere_in_water_um2_per_um3": {"400 to 700 nm": 23, "700 to 1350 nm": 3.2}, "mean_interband_ε2_from_800_to_2500_nm": 49}, "structure": {"cell": {"a": 15.014, "b": 4.105, "c": 6.79, "beta": 107.27}, "sites": [["Ca", "2a", 0, 0, 0], ["Mg", "4i", 0.2776, 0, 0.3435], ["Au", "4i", 0.1029, 0, 0.4595], ["Au", "4i", 0.1821, 0, 0.9116], ["Au", "4i", 0.3537, 0, 0.7923], ["Au", "4i", 0.455, 0, 0.2828]], "relaxed_in": "r²SCAN", "starting_structure": "a calculated one from the Alexandria database"}, "ground_state": {"method": "r²SCAN", "program": "dft", "energy_above_hull_meV_per_atom": 43, "magnetic_order": "none"}, "notes_on_the_results": {"notes": ["The free electrons' plasma energy is 5.37 eV (5.9 at 30° from c, 5.5 along b and 4.7 at 47° from a). The plasmon is given for light polarised in the direction in which the crystal conducts best. That polarisation's ε₁ first rises through zero at 8.66 eV, but with an ε₂ of 2.4 that is too damped to count as a plasmon. With such a loss a zero counts only if its width is under a fifth of its energy, and this one's width is more than that energy. That polarisation has no plasmon up to 22 eV.", "For light polarised in the direction in which the crystal conducts best, the ε₂ of the transitions between bands is already over 1 at 0.3 eV, the lowest energy that is looked at, so no onset is given.", "At 633 nm, depending on the polarisation, the reflectance runs from 72 to 78%, a contrast of 6 points.", "The absorption of a small sphere of it in water has no strong, clear peak between 0.5 and 5 eV, but rises to 86 μm² per μm³ by 5 eV. The sphere's plasmon needs ε₁ near −3.5 and a small ε₂."]}, "run_times": {"this_property": ["r²SCAN single point with independent-particle optics (11 atoms, 360 k-points, 180-point k-mesh for the optics, 157 bands, k·p interpolation between the k-points): 75 s on 16 vCPUs (AMD EPYC)."]}}